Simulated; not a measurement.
{"formula": "Zr4Cu2C", "space_group": "Fd-3m", "property": "orbital make-up of the electronic states", "method": {"name": "r²SCAN, with Löwdin's projections of the states", "program": "our DFT code", "known_error": "In our tests on 61 crystals, our DFT code and VASP agreed within 0.05 eV on a centre and 1 point on a share nine times in ten, but another choice of orbitals often changes a share by 10 to 60% of itself, and typically moves a centre by 0.1 eV, or by 0.3 for an early metal's d and 0.7 for a metal's p."}, "notes": ["Our DFT code projects the states on free atoms' orbitals, made orthogonal by Löwdin's method, and our own script averages over energy, so counts and shares are approximate.", "A shell's centre is the mean energy of the middle 80% of its filled states, over all its element's atoms, and its marks are the means around their 10% and 90% points. Its count includes its share of the bonds, so a formally empty shell has one too.", "Energies are from the Fermi level, and states are counted down to −12 eV, or −17 for Zr 4d and C 2p. A shell may have gaps between its marks, so its centre is a mean and needn't be a level. Weight in a distant band can pull a mark far out, and the centre too.", "Densities of states are of both spins, and are converged to about 5%, except beside narrow peaks and in dips. Those at the Fermi level are averaged over about 0.1 eV, so beside a steep edge they take in its tail.", "The rest of the states lies in shells that aren't named, such as most elements' outer s, or in no orbital, as between the atoms. Most metals' empty p shells aren't projected on, so their neighbours' counts and shares take in part of that weight."], "structure": {"origin_choice": 2, "cell": {"a": 12.393}, "sites": [["Zr", "16c", 0, 0, 0], ["Zr", "48f", 0.4428, 0.125, 0.125], ["Cu", "32e", 0.2066, 0.2066, 0.2066], ["C", "16d", 0.5, 0.5, 0.5]], "relaxed_in": "r²SCAN", "starting_structure": "a calculated one from the Alexandria database"}, "values": {"filled_shells": {"Zr 4d": {"electrons_per_atom": 3.1, "centre_eV": -1.88, "lower_mark_eV": -4.7, "upper_mark_eV": -0.3}, "Cu 3d": {"electrons_per_atom": 9.6, "centre_eV": -3.35, "lower_mark_eV": -4.0, "upper_mark_eV": -2.7}, "C 2p": {"electrons_per_atom": 3.3, "centre_eV": -2.91, "lower_mark_eV": -4.5, "upper_mark_eV": -1.5}}, "states_at_the_fermi_level_per_eV_per_atom": 0.65, "mean_states_per_eV_per_atom_in_ranges_from_the_fermi_level": {"−1.5 to 0 eV": 0.79, "−0.3 to 0 eV": 0.7, "0 to 0.3 eV": 0.83, "0 to 1.5 eV": 0.59}, "shares_at_the_fermi_level_percent": {"Zr 4d": 76, "Cu 3d": 7, "C 2p": 1, "the rest": 16}, "states_at_the_fermi_level_per_eV_per_atom_of_its_element": {"Zr 4d": 0.87, "Cu 3d": 0.15, "C 2p": 0.056}}, "ground_state": {"method": "r²SCAN", "program": "our DFT code", "energy_above_hull_meV_per_atom": 29, "magnetic_order": "none"}, "notes_on_the_results": {"notes": ["Within 1.5 eV of the Fermi level the density of states, per eV and atom and averaged over about 0.1 eV, is highest (1.16) at −0.50 eV. It stays above half of that from −1.38 to +0.58 eV. Within 1.5 eV of the Fermi level it is lowest (0.29) at +0.85 eV."]}, "run_times": {"this_property": ["Our DFT code, r²SCAN single point with density of states (28 atoms, 5×5×5 k-mesh, 9×9×9 k-mesh for the density of states): 73 s on 16 vCPUs (Intel Xeon)."]}}